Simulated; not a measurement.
{"property": "capture of carriers at a defect's level", "host": "wurtzite GaN", "formula": "GaN", "space_group": "P6_3mc", "defect": "Ru on a site of Ga", "symbol": "Ru_Ga", "level": "(0/-1)", "method": "Every value is calculated by DFT, and not measured, in our plane-wave PAW DFT code. Each is under its method's name: the screened hybrid HSE06; DD-r²SCAN, which is r²SCAN with a share of 1/ε∞ = 0.184 of unscreened exact exchange; the middle-range hybrid HISS; or plain r²SCAN, whose gap is too narrow. The cell has 156 sites, on r²SCAN's lattice, with one mean-value k-point and smooth cutoffs centred on 480 eV (HSE06 and HISS) and 510 eV (DD-r²SCAN and r²SCAN). Each charge's start came from a search of many sites, shapes and spins in r²SCAN and HSE06. HSE06 relaxed those starts. To find two states that a downhill path joins, one charge's structure is then given the other charge and relaxed. Each method relaxed both states at those spins, and followed each along the line through the minima, with closed shells kept unpolarised. Lower electronic states were searched for at both minima's structures, and not at the other points. The points take a looser SCF tolerance than the default, which moved a test's energy by under 0.2 meV. Where the carrier leaves its orbital on the defect, the difference of the two curves is extended as a straight line. Levels have Kumagai and Oba's correction (Phys. Rev. B 89, 195205), and count from that method's own band edges. The ions beyond the cell are added, as a second vibration that a point charge displaces, to the relaxation energies, Huang–Rhys factors, light, barriers and cross-sections. Cross-sections follow Alkauskas, Yan and Van de Walle (Phys. Rev. B 90, 075202), on each method's anharmonic curves. All take HSE06's electron–phonon coupling with the bands within 26 meV of the edge, uncorrected for the cell's charge, and a point charge's Sommerfeld factor at HSE06's harmonic mean mass. That analysis is by our own code. There is no spin–orbit coupling, dispersion term, vibrational entropy or narrowing of the gap by vibrations.", "lab_check": {"result": "This kind missed most of the marks that were set before it was compared with measurements. Only its levels passed. The figures are HSE06's, mostly for Si, Ge and GaN, and no gate oxide or silicon nitride was checked.", "levels": "Passed in HSE06 and DD-r²SCAN, and missed in the other two. 55 of 57 were found, and missed by 0.13 eV on average (10% of the gap), and by up to 0.67. DD-r²SCAN's missed by 0.13, HISS's by 0.18 and r²SCAN's by 0.28. Differences within a host missed by 0.14 eV, which is 90% of their mean size, though those over 0.2 eV had the right sign in 93% of pairs. The only three in oxides (Ga₂O₃ and ZnO) were all about 0.4 eV too shallow (34 to 71% of their depth). HSE06's gaps of GaN and AlN are 8% too narrow, and the other hybrids' 5 to 16% too wide. Oxides' gaps may be further off.", "relaxation_energies": "Missed. 20 were too large by 0.17 eV on average (53% of the measured mean), as an offset and not a factor, and the other hybrids' were larger still. In GaN about 0.07 eV of that comes from how the measured ones are defined. Changes within a host were good to 28%, and those over 0.1 eV had the right sign in 96% of pairs. Ten phonon energies were 37% too low, largely as they leave out the ions beyond the cell.", "light": "Missed. All 16 energies were too low, by 0.45 eV on average (17%; DD-r²SCAN's missed by 12% and HISS's by 11%) and by up to 1.3 in ZnO, though changes over 0.2 eV within a host all had the right sign. Ten widths in GaN were within 11% on average, but their order was unreliable.", "cross_sections": "Missed badly. 30 of 44 got a value. The 16 that release under three times their relaxation energy were off by a median factor of 10, and by up to 10⁵. The other 14 were off by a median factor of about 6,000, and by up to 10¹⁰ or more, nearly all too low, as were all 7 at attractive centres.", "barriers": "Missed. The cross-sections' own had a value for only 11, which missed by 0.02 eV on average, or as much as their size. Of the 16 classical barriers on the curves, 8 were under 0.1 eV, and the rest were 0.12 to 2.3 eV. So a high barrier or a small cross-section here doesn't show that the real capture is slow."}, "known_error": "A random sample, of 69 levels of 25 defects, was repeated in HSE06 in a cell about twice as large, at one k-point. In gaps over 2 eV the levels moved by 0.3% of the gap on average, the relaxation energies by 1.5% of their mean and the barriers by 5% of theirs. In narrower gaps those were 1.3%, 7% and 27%, the last mostly in a few cases. Cross-sections typically moved under twofold, but at worst by over 10⁵ (in Ge). By the later, fuller set of those repeats, about one in nine distances between the minima, and one in seven Huang–Rhys factors, moved by 10% or more. Searching 26 crossings in all coordinates changed their barriers by about 20% of their mean, and lowered 5 by over 0.1 eV. In a small cell, VASP's HSE06 repeated 172 sums of the two relaxation energies to 0.3% of their mean in the wider gaps, and to 0.5% in the narrower. In one more it ended in another electronic state, and was 55% higher. A barrier that rests on an extended curve is rough. Searching 47 defects again, with three times the random moves, found a state that was over 0.1 eV lower at 5 of their 154 stable charges (3%), all in oxides.", "definitions": "Q is the mass-weighted distance along the straight line from the higher charge's minimum (x = 0) to the lower's (x = 1). A charge's relaxation energy is its energy at the other's structure above its own minimum. Its phonon energy is from the cell's curvature along Q about that minimum, and its Huang–Rhys factor counts the phonons in its relaxation. A barrier on the curves is the least classical energy at which the two states meet, with the carrier at its band's edge. Tunnelling or a crossing off the line can make a real activation energy far lower, and a repulsive centre's field adds to it. Marcus's is (released − λ)²/4λ, for the mean relaxation energy λ, where the two are within twofold. A capture is inverted if it releases more than the final charge's relaxation energy. Light's energies are vertical ones, between the level and that band's edge. They're given where they lie in the gap and both charges keep the carrier on the defect, and don't show that it glows. A width is at half height, for a Gaussian. It takes one vibration along the line for all those in the cell, and so is narrower than they would give wherever soft and stiff ones both take part. A cross-section is for direct capture by many phonons alone, into one final structure, and is the coefficient over √(3kT/m), with the density-of-states mass. It leaves out capture through excited or hydrogen-like states, other vibrations, Auger capture and light, so a real one can be far larger. The carrier is taken to be in its band, though many oxides trap holes by themselves. A host's atom between the sites, with an empty site beside it, has sometimes just swung aside by about 1 Å, with its bonds whole. A small v is a vacancy.", "notes_with_values_in_HSE06_unless_they_name_another_method": ["Some of these results are doubtful; see the notes after them."], "band_gap_eV": {"HSE06": 3.21, "DD-r²SCAN": 3.69, "HISS": 4.06, "r²SCAN": 2.36}, "level_above_valence_band_eV": {"HSE06": 2.47, "DD-r²SCAN": 2.6, "HISS": 2.6, "r²SCAN": 2.1}, "distance_between_the_minima_u½Å": {"HSE06": 3.13, "DD-r²SCAN": 3.24, "HISS": 1.56, "r²SCAN": 3.44}, "longest_move_of_an_atom_Å": {"HSE06": 0.24, "DD-r²SCAN": 0.24, "HISS": 0.22, "r²SCAN": 0.26}, "part_of_each_relaxation_energy_from_ions_beyond_the_cell_eV": 0.14, "states": [{"charge": 0, "net_spin_μB": 3, "structure_in_HSE06": "One Ru lies on a 4-fold site of Ga, with 4 N at 1.99 to 2.20 Å.", "relaxation_energy_eV": {"HSE06": 0.69, "DD-r²SCAN": 0.75, "HISS": 0.75, "r²SCAN": 0.68}, "phonon_energy_meV": {"HSE06": 26, "DD-r²SCAN": 26, "HISS": 48, "r²SCAN": 24}, "Huang_Rhys_factor": {"HSE06": 23.0, "DD-r²SCAN": 25.0, "HISS": 14.0, "r²SCAN": 24.0}}, {"charge": -1, "net_spin_μB": 4, "structure_in_HSE06": "One Ru lies on a 4-fold site of Ga, with 4 N at 2.13 to 2.15 Å.", "relaxation_energy_eV": {"HSE06": 0.77, "DD-r²SCAN": 0.8, "HISS": 0.8, "r²SCAN": 0.66}, "phonon_energy_meV": {"HSE06": 28, "DD-r²SCAN": 27, "HISS": 46, "r²SCAN": 25}, "Huang_Rhys_factor": {"HSE06": 24.0, "DD-r²SCAN": 25.0, "HISS": 16.0, "r²SCAN": 22.0}}], "electron_capture": {"reaction": "Ru_Ga(0) + e⁻ → Ru_Ga(-1)", "centre": "neutral", "energy_released_eV": {"HSE06": 0.74, "DD-r²SCAN": 1.09, "HISS": 1.46, "r²SCAN": 0.27}, "barrier_rests_on_an_extended_curve_in": "HSE06, DD-r²SCAN and r²SCAN", "barrier_on_the_curves_eV": {"HSE06": 0.01, "DD-r²SCAN": 0.0}, "Marcus's_barrier_eV": {"HSE06": 0.0, "DD-r²SCAN": 0.03, "HISS": 0.15, "r²SCAN": 0.06}, "emitted_light_eV": {"DD-r²SCAN": 0.29, "HISS": 0.66}, "its_width_at_0_K_eV": {"HISS": 0.5}, "absorbed_light_that_frees_the_carrier_eV": {"HSE06": 1.43, "DD-r²SCAN": 1.84, "HISS": 2.21, "r²SCAN": 0.95}, "no_cross_section": "No usable electron–phonon coupling was obtained."}, "hole_capture": {"reaction": "Ru_Ga(-1) + h⁺ → Ru_Ga(0)", "centre": "attractive", "energy_released_eV": {"HSE06": 2.47, "DD-r²SCAN": 2.6, "HISS": 2.6, "r²SCAN": 2.1}, "barrier_rests_on_an_extended_curve_in": "HSE06, HISS and r²SCAN", "barrier_on_the_curves_eV": {"DD-r²SCAN": "not found, as too few points count"}, "Marcus's_barrier_eV": {"HSE06": 1.03, "DD-r²SCAN": 1.08, "HISS": 1.06, "r²SCAN": 0.76}, "emitted_light_eV": {"HSE06": 1.78, "DD-r²SCAN": 1.85, "HISS": 1.85, "r²SCAN": 1.42}, "its_width_at_0_K_eV": {"HSE06": 0.34, "DD-r²SCAN": 0.34, "HISS": 0.45, "r²SCAN": 0.32}, "absorbed_light_that_frees_the_carrier_eV": {"DD-r²SCAN": 3.4, "HISS": 3.4}, "no_cross_section": "No usable electron–phonon coupling was obtained."}, "agreement_between_methods": {"the_level_lies": {"in the gap's upper half": "HSE06, DD-r²SCAN, HISS and r²SCAN"}, "the_lower_barrier_on_the_curves_is": {"the electron's": "HSE06, HISS and r²SCAN"}, "the_electron's_capture_is": {"not inverted": "HSE06 and r²SCAN", "inverted": "DD-r²SCAN and HISS"}, "the_hole's_capture_is": {"inverted": "HSE06, DD-r²SCAN, HISS and r²SCAN"}, "range_of_λ_among_the_hybrids_as_percent_of_its_mean": 6}, "atoms_in_HSE06": {"orbital_that_takes_the_carrier": "By Löwdin's projections at x = 0.5 and one k-point, which can make like atoms differ, it has 51% on Ru1 (mostly d), 20% on N3 (mostly p) and 8% on N1 (mostly p), and 2% on the half of the atoms that is furthest from the defect.", "bonds_and_near_distances_that_change_most_Å_from_0_to_-1": ["N2–Ru1 1.994 → 2.144", "N1–Ru1 1.993 → 2.143", "N3–Ru1 2.040 → 2.135", "Ga1–N1 1.975 → 1.902", "Ga2–N2 1.973 → 1.902", "Ga3–N3 1.963 → 1.900"], "columns": "atom | place at x = 0, in Å from the defect's middle | move to x = 1, in Å | moments at x = 0 and 1, in μB | Bader charges likewise", "nearest_atoms": ["Ru1 | 0.00 0.00 0.00 | 0.16 -0.09 0.13 | 2.12 2.95 | 1.17 0.94", "N1 | -1.54 -1.15 -0.53 | -0.05 0.07 -0.08 | 0.15 0.14 | -1.57 -1.64", "N2 | 0.23 1.91 -0.54 | -0.08 0.01 -0.08 | 0.15 0.14 | -1.57 -1.64", "N3 | 0.13 -0.08 2.03 | 0.05 -0.03 0.23 | 0.04 0.13 | -1.51 -1.65", "N4 | 1.84 -1.06 -0.58 | 0.08 -0.04 -0.01 | 0.16 0.14 | -1.62 -1.64", "Ga1 | -1.44 -1.04 -2.50 | 0.00 0.02 -0.01 | 0.01 0.02 | 1.68 1.69", "Ga2 | 0.19 1.78 -2.50 | -0.02 -0.01 -0.01 | 0.01 0.02 | 1.68 1.69", "Ga3 | 1.75 -1.01 2.65 | 0.03 -0.02 0.07 | 0.01 0.03 | 1.69 1.69"]}, "curves_in_HSE06": {"columns": "x | Q in u½Å | the cell's energy in eV above its own minimum, of Ru_Ga(0) | of Ru_Ga(-1). Brackets mark a point that the curve leaves out, as one charge's electrons are changing their state there or before it, and a dash one that wasn't obtained.", "points": ["-1.71 | -5.36 | 2.581 | –", "-1.26 | -3.95 | 1.398 | –", "-0.84 | -2.64 | 0.611 | (1.961)", "-0.45 | -1.39 | 0.164 | (1.277)", "0.00 | 0.00 | 0.000 | (0.628)", "0.25 | 0.78 | 0.046 | (0.355)", "0.50 | 1.56 | 0.167 | 0.217", "0.75 | 2.34 | 0.335 | 0.055", "1.00 | 3.13 | 0.549 | 0.000", "1.40 | 4.37 | 1.046 | 0.141", "1.82 | 5.70 | (1.816) | 0.594", "2.27 | 7.11 | – | 1.277", "2.89 | 9.03 | – | 2.667"]}, "host_crystal": {"primitive_cell_Å": ["3.1839 0.0000 0.0000", "-1.5920 2.7574 0.0000", "0.0000 0.0000 5.1846"], "supercell_matrix": [[3, -1, 1], [-2, -3, 2], [1, -2, -2]], "nearest_image_Å": 12.6, "means_over_directions_in_r²SCAN": {"optical_permittivity": 5.43, "static_permittivity": 9.95, "mean_longitudinal_optical_phonon_meV": 91}, "masses_of_one_band_and_valley_in_HSE06": {"electron": {"density_of_states": 0.2, "harmonic_mean": 0.2}, "hole": {"density_of_states": 1.4, "harmonic_mean": 0.51}}}, "notes_on_the_results": {"notes_with_values_in_HSE06_unless_they_name_another_method": ["This Ru_Ga(0) lies 0.49 eV above the lowest that was found at that charge, which has a net spin of 1 μB against this one's 3. The level between the two charges' lowest states is at 2.96 eV from the valence band's edge.", "At its own structure Ru_Ga(0) has a lower electronic state than the one whose values are given: by 0.21 eV in HSE06 (net spin 1 μB), 0.08 eV in DD-r²SCAN (net spin 1 μB), 0.31 eV in HISS (net spin 1 μB) and 0.15 eV in r²SCAN (net spin 1 μB).", "At the other charge's structure Ru_Ga(0) has a lower electronic state than the one whose values are given: by 0.29 eV in HSE06 (net spin 1 μB), 0.45 eV in DD-r²SCAN (net spin 5 μB), 0.36 eV in HISS (net spin 5 μB) and 0.34 eV in r²SCAN (net spin 1 μB).", "In the search for starts Ru_Ga(-1) had another spin within 0.1 eV, so its spin is undecided.", "At the other charge's structure Ru_Ga(-1) has a lower electronic state than the one whose values are given: by 0.23 eV in HSE06 (net spin 2 μB) and 0.21 eV in r²SCAN (net spin 2 μB).", "One carrier changes the net spin by only 1 μB, so no single capture joins the two charges' lowest states.", "In HSE06, DD-r²SCAN and r²SCAN the carrier changes its orbital on the defect between the minima. The curves keep to one orbital, so barriers beyond that change are less sure."]}, "run_times": ["HSE06 relaxation and search for lower electronic states in our DFT code, 4 runs (156 atoms): 48 to 69 s each on one H200.", "HSE06 in our DFT code: both charges' relaxations, the points of both curves, and the searches for lower electronic states (156 atoms): 393 s on one H200.", "HSE06 relaxation of the perfect supercell, and band edges in the primitive cell, in our DFT code (156 atoms): 19 s on one H200.", "HSE06 electron–phonon couplings with the band edges in our DFT code (156 atoms): 91 s on one H200.", "DD-r²SCAN in our DFT code: both charges' relaxations, the points of both curves, and the searches for lower electronic states (156 atoms): 470 s on one H200.", "DD-r²SCAN relaxation of the perfect supercell, and band edges in the primitive cell, in our DFT code (156 atoms): 17 s on one H200.", "HISS in our DFT code: both charges' relaxations, the points of both curves, and the searches for lower electronic states (156 atoms): 516 s on one H200.", "HISS relaxation of the perfect supercell, and band edges in the primitive cell, in our DFT code (156 atoms): 28 s on one H200.", "r²SCAN in our DFT code: both charges' relaxations, the points of both curves, and the searches for lower electronic states (156 atoms): 1,305 s on 32 vCPUs (AMD EPYC).", "r²SCAN relaxation of the perfect supercell, and band edges in the primitive cell, in our DFT code (156 atoms): 12 s on one H200."]}